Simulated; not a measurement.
{"formula": "Ti5Se4", "space_group": "I4/m", "property": "magnetic moments under pressure", "method": {"name": "r²SCAN, from cells of slightly less and more volume with the shape and atoms relaxed, at 0 K", "program": "dft", "known_error": "In our tests of r²SCAN on three strongly magnetic metals, the net moment's fall with pressure was within 12% of the measured one in two of them, but three times too small in YFe₂, and in 29 crystals whose d ln m/d ln V was 1 or more, another meta-GGA found no magnetic order in half, and typically differed by a factor of two in the rest."}, "caution": "Some of these results are doubtful; see the notes after them.", "structure": {"cell": {"a": 9.728, "c": 3.509}, "sites": [["Ti", "2a", 0, 0, 0], ["Ti", "8h", 0.3064, 0.3759, 0], ["Se", "8h", 0.0605, 0.2703, 0]], "relaxed_in": "r²SCAN", "starting_structure": "a calculated one from the Materials Project"}, "values": {"log_moment_slope_with_log_volume": 12.9, "hydrostatic_bulk_modulus_GPa": 54.0}, "ground_state": {"method": "r²SCAN", "program": "dft", "energy_above_hull_meV_per_atom": 0, "magnetic_order": "antiferromagnetic", "kind_of_order_is_decided_in_this_method": false}, "notes_on_the_results": {"notes": ["With 2% less and more volume (steps of 0.02 in ln V), and the shape and atoms relaxed, in the same magnetic order, the pressure changes by +1.03 and −1.13 GPa, which is a bulk modulus of 54.0 GPa. Each 1% of volume changes a by 0.32%, as a mean over directions in its plane, and c by 0.37%.", "The integral of the spin density's size, which is 0.31 μB per atom, changes by −29.62% when squeezed and by +22.04% when stretched, so d ln m/d ln V is 12.91.", "Its elastic constants give a hydrostatic bulk modulus of 60.7 GPa instead, so the modulus and any slopes are rough.", "The remaining notes are on the crystal's structure and ground state.", "The magnetic order is undecided, since the lowest states are too close to rank with confidence. Only some starts reach its moments, and DFT often gives such a metal moments that the real one lacks, so this one's may not be real.", "In its magnetic order, a distortion strains the crystal by up to 1.3% and shifts atoms by up to 0.05 Å, which is averaged out in the structure that is given."]}, "run_times": {"this_property": ["r²SCAN relaxation in a fixed cell, 13 runs (18 atoms, 320 k-points, spin-polarised): from 4.3 min (3 steps) to 14 min (6 steps) on 16 vCPUs, summing to 1.7 h."]}}